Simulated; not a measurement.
{"formula": "Ba2Si5N8", "space_group": "Pmn2_1", "property": "point defect", "of": {"defect": "interstitial Si"}, "method": {"name": "DD-RSH-CAM supercell at one k-point, with the atoms held where r²SCAN left them after a search in PBEsol, and corrected for its size", "program": "VASP 6.6.1, with our DFT code for the band gap and the permittivities, and pydefect 0.10.1 for the correction"}, "notes": ["Charges from +4 to 0 were calculated, in a supercell of 120 atoms whose images lie 11.7 Å apart. There, at one mean-value k-point, away from Γ, VASP relaxed 19 defect structures with PBEsol, and then, with r²SCAN, the best at each charge that the defect held. A relaxation stops, often at its first step in the second functional, once it is predicted to gain under 4 meV more in the first or 8 meV in the second, and that gain is counted. One that runs out of steps may have up to 50 meV left. The size correction (after Kumagai and Oba) uses a static permittivity of 10.2 to 12.2 by axis.", "Each charge's spin was chosen at a k-point that splits degenerate levels, and in PBEsol unless another came close there, so a higher one may be the true one. Only its likeliest places were calculated, so a lower one may have been missed. Only the nearest neighbours are listed, so longer bonds may be left out.", "The remaining notes are on the crystal's structure and ground state.", "The gap in r²SCAN is typically 20 to 30% too narrow, by our tests."], "caution": "Some of these results are doubtful; see the notes after them.", "values": {"host_band_gap_eV": 4.91, "stable_charges": [4, 2, 1, 0], "further_charges_may_be_stable": true, "transition_levels": [{"charges": "+4/+2", "above_valence_band_eV": 1.91, "below_conduction_band_eV": 3.01}, {"charges": "+2/+1", "above_valence_band_eV": 3.34, "below_conduction_band_eV": 1.57}, {"charges": "+1/0", "above_valence_band_eV": 3.51, "below_conduction_band_eV": 1.4}]}, "structure": {"cell": {"a": 5.784, "b": 6.968, "c": 9.387}, "sites": [["Ba", "2a", 0, 0.1201, 0], ["Ba", "2a", 0, 0.1442, 0.3676], ["Si", "2a", 0, 0.5804, 0.9072], ["Si", "2a", 0, 0.6001, 0.4712], ["Si", "2a", 0, 0.9475, 0.6903], ["Si", "4b", 0.2493, 0.6639, 0.1887], ["N", "2a", 0, 0.4235, 0.6031], ["N", "2a", 0, 0.5818, 0.0973], ["N", "2a", 0, 0.8014, 0.8386], ["N", "2a", 0, 0.8242, 0.5327], ["N", "4b", 0.2383, 0.0947, 0.6982], ["N", "4b", 0.2469, 0.554, 0.3611]], "relaxed_in": "r²SCAN", "starting_structure": "a calculated one from the Materials Project"}, "ground_state": {"method": "r²SCAN", "program": "our DFT code", "energy_above_hull_meV_per_atom": 0, "magnetic_order": "none"}, "notes_on_the_results": {"notes": ["VASP then ran DD-RSH-CAM on five of the defect's structures and on the perfect cell, with the atoms held. Those are the states that were stable in r²SCAN or might become so, and the hybrid hasn't tested any other charge. The valence-band top is the perfect cell's highest level, moved by r²SCAN's step from its k-point to the true top, and the gap of 4.9 eV is DD-RSH-CAM's by our DFT code. DD-RSH-CAM's share of exact exchange falls from 100% at short range to 22% at long range, which is the inverse of the crystal's electronic permittivity, and is half way between at 0.3 Å.", "As the Fermi level rises through the gap, the defect's charge goes from +4 to +2, then +1, then 0. (+4/+2) lies 1.91 eV above the valence-band top and 3.01 eV below the conduction-band bottom. It takes more than one electron at once (negative U), and there the charge +3 lies 0.44 eV higher. (+2/+1) lies 3.34 eV above the valence-band top and 1.57 eV below the conduction-band bottom. (+1/0) lies 3.51 eV above the valence-band top and 1.40 eV below the conduction-band bottom. No negative state was found to be stable in the gap.", "Counting from the valence-band top, the study from r²SCAN's energies, in HSE06's gap of 4.1 eV, has (+4/+2) at 1.44 eV; (+2/+1) at 2.83 eV; (+1/0) at 3.02 eV. That puts (+4/+2) 2.68 eV, (+2/+1) 1.29 eV and (+1/0) 1.11 eV below HSE06's conduction-band bottom.", "At a charge of +2, it has 3 N at 1.80 to 2.02 Å. At a charge of +1, with one unpaired electron and 48% of the atoms' spin on one Si, it has 2 N at 1.87 to 1.92 Å. At a charge of 0, it has 2 N at 1.98 Å. At a charge of +4, it has 4 N at 1.71 to 1.79 Å.", "No run was made at a negative charge, since the search stops where PBEsol shows no level of the defect's own for more electrons, so such a state isn't ruled out.", "The charge +1 is stable by only 0.08 eV, which is within this method's error, so it may not be stable at all."], "on_the_method": {"known_error": "This sort of defect wasn't checked systematically, but donors' levels deeper than 0.1 eV were 0.4 eV from measured ones on average, and anion vacancies' 0.2 eV."}}, "run_times": {"this_property": ["Our DFT code, r²SCAN DFPT permittivity and Born charges with their ground state (30 atoms, 24 k-points, further k-points of its own for the field's response): 30 s on 16 vCPUs (AMD EPYC).", "Our DFT code, RPA@r²SCAN dielectric matrix at one q-point with its ground state (30 atoms, 2 k-points, 1,578 empty bands, 150 eV screening cutoff): 57 s on 16 vCPUs (AMD EPYC).", "Our DFT code, DD-RSH-CAM single point (30 atoms, 18 k-points): 99 s on 16 vCPUs (AMD EPYC).", "Our DFT code, DD-RSH-CAM's screened stand-in single point with band energies (30 atoms, 18 k-points, bands at 2 k-points): 1.9 min on 16 vCPUs (AMD EPYC).", "Our DFT code, r²SCAN single point (30 atoms, 24 k-points): 14 s on 4 vCPUs (AMD EPYC).", "Our DFT code, HSE06 single point with band energies (30 atoms, 18 k-points, bands at 2 k-points): 1.9 min on 16 vCPUs (AMD EPYC).", "Our DFT code, r²SCAN single point with band energies (30 atoms, 75 k-points, bands at 4 k-points): 9 s on 16 vCPUs (AMD EPYC).", "Our DFT code, r²SCAN DFPT Γ-point phonons, permittivity and Born charges with their ground state (30 atoms, 24 k-points, further k-points of its own for the field's response): 82 s on 16 vCPUs (AMD EPYC).", "pydefect, finite-size charge corrections, 22 runs: 2 to 3 s each on 4 vCPUs, summing to 57 s.", "Its runs, timed or not, include those on the perfect crystal, and the semilocal search for the defect's structures."]}}